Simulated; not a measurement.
{"formula": "CaGaAl2", "space_group": "Pnma", "property": "orbital make-up of the electronic states", "method": {"name": "r²SCAN, with Löwdin's projections of the states", "program": "our DFT code", "known_error": "In our tests on 61 crystals, our DFT code and VASP agreed within 0.05 eV on a centre and 1 point on a share nine times in ten, but another choice of orbitals often changes a share by 10 to 60% of itself, and typically moves a centre by 0.1 eV, or by 0.3 for an early metal's d and 0.7 for a metal's p."}, "notes": ["Our DFT code projects the states on free atoms' orbitals, made orthogonal by Löwdin's method, and our own script averages over energy, so counts and shares are approximate.", "A shell's centre is the mean energy of the middle 80% of its filled states, over all its element's atoms, and its marks are the means around their 10% and 90% points. Its count includes its share of the bonds, so a formally empty shell has one too.", "Energies are from the Fermi level, and states are counted down to −17 eV. A shell may have gaps between its marks, so its centre is a mean and needn't be a level. Weight in a distant band can pull a mark far out, and the centre too.", "Densities of states are of both spins, and are converged to about 5%, except beside narrow peaks and in dips. Those at the Fermi level are averaged over about 0.1 eV, so beside a steep edge they take in its tail.", "The rest of the states lies in shells that aren't named, such as most elements' outer s, or in no orbital, as between the atoms. Most metals' empty p shells aren't projected on, so their neighbours' counts and shares take in part of that weight.", "The empty d shell of Ca is projected on for the shares, and not for the counts.", "The d shell of Ca is wide enough to take in part of the neighbours' states, so its weight at the Fermi level can be too high."], "structure": {"cell": {"a": 7.442, "b": 4.147, "c": 11.286}, "sites": [["Ca", "4c", 0.1327, 0.25, 0.1364], ["Ga", "4c", 0.1833, 0.25, 0.8545], ["Al", "4c", 0.0283, 0.25, 0.6577], ["Al", "4c", 0.1597, 0.25, 0.4401]], "relaxed_in": "r²SCAN", "starting_structure": "a calculated one from the Alexandria database"}, "values": {"filled_shells": {"Ga 4s": {"electrons_per_atom": 1.2, "centre_eV": -6.45, "lower_mark_eV": -8.9, "upper_mark_eV": -2.1}, "Ga 4p": {"electrons_per_atom": 2.8, "centre_eV": -2.38, "lower_mark_eV": -5.9, "upper_mark_eV": -0.4}, "Al 3p": {"electrons_per_atom": 2.3, "centre_eV": -2.94, "lower_mark_eV": -7.4, "upper_mark_eV": -0.6}}, "states_at_the_fermi_level_per_eV_per_atom": 0.28, "mean_states_per_eV_per_atom_in_ranges_from_the_fermi_level": {"−1.5 to 0 eV": 0.48, "−0.3 to 0 eV": 0.38, "0 to 0.3 eV": 0.22, "0 to 1.5 eV": 0.22}, "shares_at_the_fermi_level_percent": {"Al 3p": 40, "Ga 4p": 31, "Ca 3d": 21, "Ga 4s": 2, "the rest": 6}, "states_at_the_fermi_level_per_eV_per_atom_of_its_element": {"Ca 3d": 0.23, "Ga 4s": 0.019, "Ga 4p": 0.34, "Al 3p": 0.22}}, "ground_state": {"method": "r²SCAN", "program": "our DFT code", "energy_above_hull_meV_per_atom": 21, "magnetic_order": "none"}, "notes_on_the_results": {"notes": ["Within 1.5 eV of the Fermi level the density of states, per eV and atom and averaged over about 0.1 eV, is highest (0.63) at −0.80 eV. It stays above half of that from −2.68 to −0.08 eV, which reaches beyond those 1.5 eV. Within 1.5 eV of the Fermi level it is lowest (0.16) at +1.20 eV."]}, "run_times": {"this_property": ["Our DFT code, r²SCAN single point with density of states, 2 runs (16 atoms, 180 k-points, 864-point k-mesh for the density of states): 33 to 36 s each on 16 vCPUs (AMD EPYC).", "Of these, the runs added for the analysis of the shells (methods run: r²SCAN) used 8.8 vCPU-minutes.", "Of these, the runs added for the analysis of the Fermi level (methods run: r²SCAN) used 9.6 vCPU-minutes.", "A calculation may also rest on runs that weren't added for it."]}}